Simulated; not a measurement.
{"formula": "AgZn2BO4", "space_group": "I-42m", "property": "dielectric response", "method": {"name": "r²SCAN perturbation theory, at 0 K", "program": "dft", "known_error": "In our tests against measurements, in r²SCAN, electronic permittivities under 5, in transition metals' compounds, were typically 10% off (4 crystals), and static ones under 20 were 4% off (85, mostly measured at room temperature)."}, "notes": ["In our tests on crystals that have gaps under 1.5 eV and no Pb or Bi, the electronic permittivity was up to 40% off.", "The indices and the reflectance, at normal incidence, hold well below the gap and above the vibrations, and the polarisability is by Clausius and Mossotti's relation. A single permittivity is a mean over directions, and the single index and the reflectance follow from the mean electronic permittivity. The principal indices are listed lowest first, and the birefringence is their spread.", "Tensors have x along a and y in the plane of a and b, and a Born tensor is that of the atom at its site's listed position, with a row for each direction of the field.", "The listed frequencies are harmonic, at Γ and transverse, with each degenerate set given once. Stability away from Γ wasn't calculated.", "The static permittivity is for a cell that keeps its shape, so it leaves out any part from a piezoelectric strain.", "The remaining notes are on the crystal's structure and ground state.", "r²SCAN puts Cu's and Ag's filled d levels too high, so such a compound's gap is typically 0.8 to 1.5 eV too narrow, and can close."], "values": {"static_permittivity": 10.3, "electronic_permittivity": 4.31, "ionic_permittivity": 5.94, "refractive_index": 2.08, "principal_refractive_indices": [2.041, 2.092, 2.092], "birefringence": 0.052, "reflectance_below_the_gap": 0.122, "electronic_polarisability_Å3_per_formula_unit": 10.4, "static_permittivity_tensor": [[9.55, 0, 0], [0, 9.55, 0], [0, 0, 11.7]], "electronic_permittivity_tensor": [[4.38, 0, 0], [0, 4.38, 0], [0, 0, 4.16]], "born_charges_e": [{"site": "Ag", "mean": 1.25, "tensor": [[1.31, 0, 0], [0, 1.31, 0], [0, 0, 1.14]]}, {"site": "Zn", "mean": 2.24, "tensor": [[2.31, -0.06, 0], [0.06, 2.31, 0], [0, 0, 2.11]]}, {"site": "B", "mean": 2.53, "tensor": [[2.52, 0, 0], [0, 2.52, 0], [0, 0, 2.55]]}, {"site": "O", "mean": -2.07, "tensor": [[-2.11, -0.26, 0.32], [-0.26, -2.11, 0.32], [0.3, 0.3, -1.98]]}], "infrared_active_frequencies_cm-1": [83, 102, 208, 247, 288, 371, 620, 652, 851, 869], "permittivity_that_each_adds": [0.07, 0.2, 0.07, 1.98, 1.88, 0.76, 0.0, 0.01, 0.31, 0.65], "other_optical_frequencies_cm-1": [140, 474, 476, 555, 814], "highest_polar_longitudinal_frequency_cm-1": 972}, "structure": {"cell": {"a": 4.756, "c": 7.341}, "sites": [["Ag", "2a", 0, 0, 0], ["Zn", "4d", 0, 0.5, 0.25], ["B", "2b", 0, 0, 0.5], ["O", "8i", 0.1784, 0.1784, 0.3807]], "relaxed_in": "r²SCAN", "starting_structure": "a calculated one from the Alexandria database"}, "ground_state": {"method": "r²SCAN", "program": "dft", "energy_above_hull_meV_per_atom": 45, "magnetic_order": "none"}, "notes_on_the_results": {"notes": ["Of the 5.94 that the ions add to the mean permittivity, 1.98 comes from the vibration at 247 cm⁻¹ (kinetic energy 60% O and 34% Zn), 1.88 from that at 288 cm⁻¹ (77% O and 12% Ag) and 0.76 from that at 371 cm⁻¹ (74% O and 22% Zn). The lowest vibration that adds 0.1 or more is at 102 cm⁻¹ (65% Ag and 23% Zn), and adds 0.20. The polar vibrations' mean frequency, weighted by what each adds and taken over inverse squares, is 266 cm⁻¹. That leaves out those under 102 cm⁻¹, which together add only 0.07.", "The lowest optical vibration's kinetic energy is 52% Ag, 33% Zn and 14% O, and the highest one's 83% B and 17% O."]}, "run_times": {"this_property": ["r²SCAN DFPT Γ-point phonons, permittivity and Born charges with their ground state (8 atoms, 200 k-points, further k-points of its own for the field's response): 80 s on 4 vCPUs (Intel Xeon Platinum 8259CL)."]}}